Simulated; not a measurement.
{"reaction": "Hf(OtBu)4 + NH3 → Hf(NH2)(OtBu)3 + tBuOH", "what": "Exchange of OtBu in tetrakis(tert-butoxo)hafnium with NH3, in the gas", "ligands": {"OtBu": "tert-butoxo", "NH2": "amido"}, "about": "Each species is calculated as one uncharged molecule in vacuum, in its lowest form found, whatever its form in a real solid, liquid or vapour. Molecules are chosen to fill series, and some have never been made.", "series": ["Exchange of OtBu in M(OtBu)4 with NH3, in the gas", "Exchange of X in HfX4 with NH3, in the gas", "Exchange of OtBu in Hf(OtBu)4 with a co-reactant, in the gas"], "method": {"program": "The DFT code, in Gaussian basis sets, with all electrons and scalar relativity (X2C).", "structures": "Shapes, conformers and spins were searched with the learned potential OrbMol-v2. The lowest few of each spin were then relaxed in PBE0-D3(BJ), which also gave the harmonic vibrations. That used x2c-TZVPPall on C and H, and the energies' basis on other atoms.", "energies": "Single points on those structures, each with a search for lower electronic states, in x2c-TZVPPall (quadruple zeta from K on) with added diffuse functions, and with no counterpoise correction. Open shells are unrestricted, and so is a singlet where that lowers it. Each species has the spin that is lowest in ωB97M-V, which is the main method. ωB97M(2) is a double hybrid.", "thermal_terms": "An ideal gas at 1 bar, of rigid rotors with PBE0-D3(BJ)'s unscaled harmonic vibrations. The entropy of modes under about 100 cm⁻¹ is damped by Grimme's formula. Only one conformer counts, so entropies and free energies of floppy molecules are rough. All the methods share these terms, and the spin–orbit shift.", "charges_and_bond_orders": "Intrinsic charges and spin populations come from the DFT code's own form of intrinsic atomic orbitals, and bond orders are Wiberg–Mayer indices in similar orbitals.", "spin_orbit_coupling": "Its shift is that of self-consistent two-component PBE0, in a triple-zeta basis with spin–orbit core potentials on heavy atoms. A light degenerate radical has its first-order lowering instead, and a free F, Cl or Br atom has its hydride's shift plus that lowering (an atom's from the DFT code's built-in PBE atom)."}, "check_against_measurements": "This reaction counts as unchecked, as the check had too few cases like it. On 30 measured exchange enthalpies (nearly all the mean, per ligand, of replacing all of a centre's halides, methyls or hydrides with HF or water), ωB97M-V is off by a mean of 5 kJ/mol (11%), and passes the marks that were set beforehand.", "check_of_the_search": "Of 139 random reactions that were searched again, with 2.5 times the effort and other random starts, 0 of 263 species and 2 of 32 saddles came out over 4 kJ/mol lower. The largest fall in a barrier was 41 kJ/mol (13%). The reaction enthalpies moved by a mean of 0.1 kJ/mol (0.04%). That leaves out 1 whose repeat hadn't ended.", "products_less_reactants": {"enthalpy_at_298_K_kJ_per_mol": {"ωB97M-V": 77.1, "PBE0-D3(BJ)": 76.4, "r²SCAN-D4": 77.6, "ωB97M(2)": 81.0}, "agreement": "The 4 values agree on its sign. They span 5 kJ/mol, or 6% of ωB97M-V's.", "its_parts_kJ_per_mol": {"ωB97M-V electronic energy": 79.8, "spin–orbit shift": -0.2, "PBE0-D3(BJ) zero-point energy": 1.4, "heating to 298 K": -4.0}, "PBE0-D3(BJ)_entropy_at_298_K_J_per_mol_K": 17, "ωB97M-V_Gibbs_energy_at_1_bar_kJ_per_mol": {"298 K": 72, "500 K": 65, "700 K": 58}, "D3(BJ)_dispersion's_part_of_PBE0's_value_kJ_per_mol": 6.4}, "barrier": {"path": "One step, in the reactant's spin, in which one molecule of the co-reactant binds to the centre, and passes a hydrogen to the leaving ligand's donor atom. No other mechanism was searched, and one may be faster. Any complex of the two reactants isn't calculated here. Where a Lewis acid meets a base such as NH3 or H2O, the barrier from their complex can be higher by 100 kJ/mol or more.", "search": "It's the lowest found in 48 tries with the learned potential OrbMol-v2, refined in PBE0-D3(BJ). Only the potential's own saddle, which lies close by, was followed downhill to both sides.", "check_against_measurements": "This kind of step is unchecked, as the check had no such case. A check on 9 measured activation energies (of β-hydride elimination from alkyls of B, Al and Ga, and of the decay of SiH4, Si2H6 and GeH4) missed its marks, as only 5 gave a saddle in PBE0. With ωB97M-V added for such saddles, 9 of the same cases give one, and ωB97M-V is off by a mean of 10 kJ/mol (6.3%), and most on Si2H6, whose saddle lies under its products. Its changes between like molecules are 83% off, and too few are clear for a verdict.", "notes": ["In enthalpy the saddle lies below the separate products, so parting those takes more than this barrier."], "from_the_separate_reactants_to_the_saddle_without_tunnelling": {"enthalpy_at_298_K_kJ_per_mol": {"ωB97M-V": 28.2, "PBE0-D3(BJ)": 26.4, "r²SCAN-D4": 25.1, "ωB97M(2)": 32.9}, "agreement": "The 4 values agree on its sign. They span 8 kJ/mol, or 28% of ωB97M-V's.", "its_parts_kJ_per_mol": {"ωB97M-V electronic energy": 36.3, "spin–orbit shift": 0.1, "PBE0-D3(BJ) zero-point energy": -1.6, "heating to 298 K": -6.6}, "PBE0-D3(BJ)_entropy_at_298_K_J_per_mol_K": -209, "ωB97M-V_Gibbs_energy_at_1_bar_kJ_per_mol": {"298 K": 90, "500 K": 133, "700 K": 174}, "D3(BJ)_dispersion's_part_of_PBE0's_value_kJ_per_mol": -25.2}, "saddle_in_PBE0-D3(BJ)": {"imaginary_wavenumber_cm⁻¹": 765, "breaking": [{"bond": "N–H", "length_Å": 1.39, "order": 0.36}, {"bond": "Hf–O", "length_Å": 2.218, "order": 0.39}], "forming": [{"bond": "O–H", "length_Å": 1.125, "order": 0.47}, {"bond": "Hf–N", "length_Å": 2.239, "order": 0.55}], "moving_hydrogen's_intrinsic_charge_e": 0.35, "centre's_intrinsic_charge_e": 1.55, "atoms_Å": "Hf 0.000 0.000 0.000; C 0.837 -3.468 0.940; C 1.384 -2.879 -0.354; C 1.170 -3.848 -1.508; C 2.864 -2.552 -0.203; O 0.691 -1.690 -0.647; H 0.969 -2.761 1.761; H -0.229 -3.680 0.832; H 1.348 -4.398 1.198; H 1.542 -3.416 -2.439; H 0.106 -4.060 -1.630; H 1.692 -4.790 -1.332; H 3.005 -1.830 0.603; H 3.248 -2.117 -1.127; H 3.446 -3.448 0.026; C -3.852 -1.116 1.040; C -2.727 -0.389 1.763; C -2.138 -1.272 2.856; C -3.231 0.921 2.355; O -1.728 -0.090 0.827; H -4.252 -0.486 0.243; H -3.476 -2.038 0.592; H -4.664 -1.369 1.725; H -2.886 -1.513 3.614; H -1.303 -0.763 3.340; H -1.767 -2.206 2.429; H -2.414 1.447 2.852; H -4.025 0.744 3.084; H -3.623 1.562 1.563; C 2.232 -0.411 3.537; C 1.904 0.739 2.592; C 3.184 1.339 2.022; C 1.100 1.808 3.323; O 1.133 0.240 1.539; H 1.312 -0.859 3.916; H 2.825 -0.066 4.386; H 2.797 -1.182 3.011; H 2.942 2.150 1.334; H 3.743 0.578 1.475; H 3.822 1.735 2.815; H 1.663 2.226 4.160; H 0.172 1.381 3.709; H 0.845 2.619 2.638; C 0.023 -0.576 -3.974; C -1.236 -0.175 -3.219; C -2.068 -1.399 -2.873; C -2.055 0.824 -4.022; O -0.866 0.443 -1.994; H 0.624 0.305 -4.211; H -0.227 -1.078 -4.911; H 0.621 -1.253 -3.363; H -1.476 -2.097 -2.280; H -2.403 -1.907 -3.779; H -2.944 -1.106 -2.292; H -1.464 1.716 -4.238; H -2.378 0.389 -4.970; H -2.939 1.125 -3.458; N 0.668 1.907 -0.963; H -0.163 1.317 -1.909; H 1.653 2.007 -1.171; H 0.361 2.793 -0.581"}}, "rates": {"method": "Transition-state theory for this one path, with no tunnelling or recrossing, for a free precursor molecule in 100 Pa of the co-reactant. It's capped where the step or its reverse would outrun the collisions of hard spheres 5 Å across. Where the two bind by over about 90 kJ/mol, most of the precursor can be held as their complex, and reacts more slowly than this. It's the forward rate alone, in the high-pressure limit, so a small molecule at a reactor's pressure can be far slower, and a surface far faster. The rates aren't checked against measurements, and an error of 10 kJ/mol changes one 8-fold at 300 °C. The methods share their entropies, whose error can be tenfold too, and isn't in the spread.", "200 °C": {"log10_of_the_rate_per_s": {"ωB97M-V": -4.0, "PBE0-D3(BJ)": -3.8, "r²SCAN-D4": -3.7, "ωB97M(2)": -4.5}, "spread_across_methods_in_powers_of_ten": 0.9, "in_ωB97M-V": {"set_by": "the saddle", "ΔH_kJ_per_mol": 29, "log10_of_the_prefactor_of_exp(−ΔH/RT)_per_s": -0.8}}, "300 °C": {"log10_of_the_rate_per_s": {"ωB97M-V": -3.4, "PBE0-D3(BJ)": -3.2, "r²SCAN-D4": -3.1, "ωB97M(2)": -3.8}, "spread_across_methods_in_powers_of_ten": 0.7, "in_ωB97M-V": {"set_by": "the saddle", "ΔH_kJ_per_mol": 30, "log10_of_the_prefactor_of_exp(−ΔH/RT)_per_s": -0.7}}, "400 °C": {"log10_of_the_rate_per_s": {"ωB97M-V": -2.9, "PBE0-D3(BJ)": -2.8, "r²SCAN-D4": -2.7, "ωB97M(2)": -3.3}, "spread_across_methods_in_powers_of_ten": 0.6, "in_ωB97M-V": {"set_by": "the saddle", "ΔH_kJ_per_mol": 31, "log10_of_the_prefactor_of_exp(−ΔH/RT)_per_s": -0.5}}}, "species": [{"species": "Hf(OtBu)4", "name": "tetrakis(tert-butoxo)hafnium", "formula": "C16H36HfO4", "spin": "singlet", "starts_relaxed": {"by the learned potential": 48, "by DFT, until clearly higher": 2}, "in_PBE0-D3(BJ)": {"bonds_to_the_centre": [{"ligand": "OtBu", "count": 4, "distances_Å": {"Hf–O": 1.914}, "bond_order": 0.98, "relaxed_force_constant_N_per_m": 406, "ligand's_intrinsic_charge_e": -0.38}], "angles_degrees": {"O–Hf–O": [109, 110]}, "centre's_charge_e": {"intrinsic": 1.53, "Bader": 2.68}, "dipole_moment_D": 0.4, "highest_filled_level_eV": -7.34, "orbital_gap_eV": 6.98, "zero_point_energy_kJ_per_mol": 1314.9, "entropy_at_298_K_J_per_mol_K": 841, "strongest_harmonic_infrared_bands_[cm⁻¹,km/mol]": [[1078, 1218], [1232, 1232], [3045, 191], [3130, 214], [3134, 421]], "atoms_Å": "Hf 0.000 0.000 0.000; C 1.222 -3.843 0.544; C 1.893 -2.708 -0.216; C 2.101 -3.090 -1.675; C 3.221 -2.341 0.434; O 1.053 -1.589 -0.169; H 1.047 -3.549 1.581; H 0.259 -4.082 0.089; H 1.841 -4.742 0.538; H 2.556 -2.261 -2.220; H 1.142 -3.322 -2.143; H 2.751 -3.963 -1.765; H 3.061 -2.038 1.471; H 3.682 -1.507 -0.098; H 3.912 -3.185 0.422; C -3.857 -0.932 1.239; C -2.553 -0.692 1.987; C -2.130 -1.948 2.737; C -2.697 0.480 2.948; O -1.559 -0.377 1.051; H -4.135 -0.040 0.674; H -3.741 -1.760 0.537; H -4.668 -1.173 1.929; H -2.882 -2.241 3.472; H -1.186 -1.775 3.258; H -1.989 -2.774 2.037; H -1.748 0.670 3.454; H -3.459 0.279 3.703; H -2.979 1.382 2.402; C 3.173 1.694 1.872; C 1.826 2.311 1.518; C 2.011 3.485 0.566; C 1.094 2.753 2.777; O 1.050 1.339 0.875; H 3.031 0.835 2.531; H 3.816 2.416 2.378; H 3.679 1.351 0.968; H 1.041 3.902 0.291; H 2.513 3.155 -0.345; H 2.610 4.274 1.026; H 1.660 3.517 3.315; H 0.944 1.901 3.443; H 0.116 3.163 2.519; C -0.053 0.164 -4.022; C -0.754 1.090 -3.037; C -2.258 1.088 -3.280; C -0.198 2.504 -3.146; O -0.516 0.620 -1.740; H 1.021 0.152 -3.827; H -0.215 0.489 -5.052; H -0.432 -0.854 -3.916; H -2.654 0.077 -3.172; H -2.495 1.449 -4.282; H -2.756 1.731 -2.552; H 0.874 2.503 -2.943; H -0.361 2.916 -4.144; H -0.684 3.156 -2.418"}}, {"species": "NH3", "name": "ammonia", "formula": "H3N", "smiles": "N", "spin": "singlet"}, {"species": "Hf(NH2)(OtBu)3", "name": "amidotris(tert-butoxo)hafnium", "formula": "C12H29HfNO3", "spin": "singlet", "starts_relaxed": {"by the learned potential": 48, "by DFT, until clearly higher": 2}, "in_PBE0-D3(BJ)": {"bonds_to_the_centre": [{"ligand": "NH2", "count": 1, "distances_Å": {"Hf–N": 2.042}, "bond_order": 0.98, "relaxed_force_constant_N_per_m": 305, "ligand's_intrinsic_charge_e": -0.4}, {"ligand": "OtBu", "count": 3, "distances_Å": {"Hf–O": 1.916}, "bond_order": 1.0, "relaxed_force_constant_N_per_m": 364, "ligand's_intrinsic_charge_e": -0.37}], "angles_degrees": {"N–Hf–O": [108, 112], "O–Hf–O": [107, 108, 113]}, "centre's_charge_e": {"intrinsic": 1.52, "Bader": 2.64}, "dipole_moment_D": 0.94, "highest_filled_level_eV": -6.67, "orbital_gap_eV": 6.31, "zero_point_energy_kJ_per_mol": 1050.6, "entropy_at_298_K_J_per_mol_K": 727, "strongest_harmonic_infrared_bands_[cm⁻¹,km/mol]": [[1063, 409], [1072, 336], [1228, 657], [1267, 243], [3134, 337]], "atoms_Å": "Hf 0.000 0.000 0.000; N 1.949 -0.563 0.232; H 2.524 -1.001 -0.473; H 2.505 -0.451 1.067; C -2.987 -1.826 -1.752; C -1.625 -1.563 -2.381; C -1.739 -0.509 -3.474; C -1.039 -2.852 -2.939; O -0.757 -1.084 -1.387; H -2.893 -2.550 -0.941; H -3.399 -0.901 -1.342; H -3.691 -2.219 -2.488; H -2.136 0.420 -3.060; H -2.401 -0.842 -4.275; H -0.756 -0.301 -3.900; H -0.052 -2.662 -3.363; H -1.678 -3.268 -3.720; H -0.934 -3.592 -2.144; C -1.401 1.233 3.515; C -1.844 0.029 2.695; C -1.916 -1.216 3.567; C -3.193 0.300 2.039; O -0.891 -0.195 1.688; H -0.423 1.045 3.960; H -2.111 1.448 4.316; H -1.324 2.115 2.875; H -0.939 -1.423 4.007; H -2.211 -2.078 2.966; H -2.641 -1.090 4.373; H -3.128 1.181 1.397; H -3.492 -0.553 1.428; H -3.967 0.478 2.788; C -1.626 3.697 -0.587; C -0.221 3.187 -0.880; C 0.089 3.305 -2.366; C 0.806 3.954 -0.057; O -0.162 1.835 -0.520; H -1.728 4.751 -0.854; H -1.852 3.587 0.476; H -2.360 3.123 -1.156; H 0.045 4.344 -2.696; H -0.630 2.725 -2.947; H 1.089 2.917 -2.571; H 0.589 3.848 1.007; H 1.806 3.559 -0.245; H 0.798 5.016 -0.309"}}, {"species": "tBuOH", "name": "tert-butanol", "formula": "C4H10O", "smiles": "CC(C)(C)O", "spin": "singlet"}], "run_times": ["search over shapes, conformers and spins, with the learned potential OrbMol-v2, 4 runs (4 to 57 atoms): 11 to 778 s each on 4 vCPUs (AMD EPYC).", "PBE0-D3(BJ) relaxations and vibrations, in the DFT code, 2 runs (46 to 57 atoms): 390 to 960 s each on 32 vCPUs (AMD EPYC).", "single points in four functionals, with PBE0's charges and bond orders, in the DFT code, 3 runs (46 to 61 atoms): 152 to 325 s each on 32 vCPUs (AMD EPYC).", "PBE0-D3(BJ) relaxations and vibrations, in the DFT code, 2 runs (4 to 15 atoms): 7 to 30 s each on 4 vCPUs (AMD EPYC).", "single points in four functionals, with PBE0's charges and bond orders, in the DFT code, 2 runs (4 to 15 atoms): 15 to 38 s each on 4 vCPUs (AMD EPYC).", "PBE0 single points without and with spin–orbit coupling, in the DFT code, 2 runs (46 to 57 atoms): 21 to 39 s each on 16 vCPUs (AMD EPYC).", "PBE0 single points without and with spin–orbit coupling, in the DFT code, 2 runs (4 to 15 atoms): 3 to 5 s each on 4 vCPUs (AMD EPYC).", "search for the saddle point, with the learned potential OrbMol-v2 (61 atoms): 5,503 s on 4 vCPUs (AMD EPYC).", "PBE0-D3(BJ) saddle search and vibrations, in the DFT code (61 atoms): 964 s on 32 vCPUs (AMD EPYC).", "PBE0 single points without and with spin–orbit coupling, in the DFT code (61 atoms): 22 s on 32 vCPUs (AMD EPYC)."]}